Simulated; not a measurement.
{"formula": "Cu3Ag3Zn2", "space_group": "Amm2", "property": "orbital make-up of the electronic states", "method": {"name": "r²SCAN, with Löwdin's projections of the states", "program": "our DFT code", "known_error": "In our tests on 61 crystals, our DFT code and VASP agreed within 0.05 eV on a centre and 1 point on a share nine times in ten, but another choice of orbitals often changes a share by 10 to 60% of itself, and typically moves a centre by 0.1 eV, or by 0.3 for an early metal's d and 0.7 for a metal's p."}, "notes": ["Our DFT code projects the states on free atoms' orbitals, made orthogonal by Löwdin's method, and our own script averages over energy, so counts and shares are approximate.", "A shell's centre is the mean energy of the middle 80% of its filled states, over all its element's atoms, and its marks are the means around their 10% and 90% points. Its count includes its share of the bonds, so a formally empty shell has one too.", "In our tests against measurement (in arXiv:1505.05245 and arXiv:2007.11150), r²SCAN put the d states of Zn and Cd 1.6 to 3.2 eV too high.", "Energies are from the Fermi level, and states are counted down to −12 eV, or −17 for Zn 3d. A shell may have gaps between its marks, so its centre is a mean and needn't be a level. Weight in a distant band can pull a mark far out, and the centre too.", "Densities of states are of both spins, and are converged to about 5%, except beside narrow peaks and in dips. Those at the Fermi level are averaged over about 0.1 eV, so beside a steep edge they take in its tail."], "caution": "Some of these results are doubtful; see the notes after them.", "structure": {"cell": {"a": 4.437, "b": 5.488, "c": 9.388}, "sites": [["Cu", "2a", 0, 0, 0], ["Cu", "4e", 0.5, 0.2395, 0.0795], ["Ag", "2b", 0.5, 0, 0.3404], ["Ag", "4d", 0, 0.2466, 0.7455], ["Zn", "2a", 0, 0, 0.5038], ["Zn", "2b", 0.5, 0, 0.842]], "relaxed_in": "r²SCAN", "starting_structure": "a calculated one from the Open Quantum Materials Database"}, "values": {"filled_shells": {"Cu 3d": {"electrons_per_atom": 9.8, "centre_eV": -2.82, "lower_mark_eV": -4.0, "upper_mark_eV": -2.1}, "Ag 4d": {"electrons_per_atom": 9.9, "centre_eV": -5.37, "lower_mark_eV": -6.8, "upper_mark_eV": -3.6}, "Zn 3d": {"electrons_per_atom": 10.0, "centre_eV": -7.68, "lower_mark_eV": -7.9, "upper_mark_eV": -6.9}}, "states_at_the_fermi_level_per_eV_per_atom": 0.25, "mean_states_per_eV_per_atom_in_ranges_from_the_fermi_level": {"−1.5 to 0 eV": 0.29, "−0.3 to 0 eV": 0.27, "0 to 0.3 eV": 0.25, "0 to 1.5 eV": 0.26}, "shares_at_the_fermi_level_percent": {"Cu 3d": 12, "Ag 4d": 6, "the rest": 82}, "states_at_the_fermi_level_per_eV_per_atom_of_its_element": {"Cu 3d": 0.079, "Ag 4d": 0.037, "Zn 3d": 0.005}}, "ground_state": {"method": "r²SCAN", "program": "our DFT code", "energy_above_hull_meV_per_atom": 99, "magnetic_order": "none"}, "notes_on_the_results": {"notes": ["Within 1.5 eV of the Fermi level the density of states, per eV and atom and averaged over about 0.1 eV, is highest (0.35) at −0.70 eV. Within 1.5 eV of the Fermi level it is lowest (0.24) at +0.05 eV.", "The rest of the states lies in shells that aren't named, such as most elements' outer s, or in no orbital, as between the atoms. At the Fermi level it is so large that the named shells are a poor description. Most metals' empty p shells aren't projected on, so their neighbours' counts and shares take in part of that weight."]}, "run_times": {"this_property": ["Our DFT code, r²SCAN single point with density of states (8 atoms, 8×8×8 k-mesh, 2,940-point k-mesh for the density of states): 63 s on 16 vCPUs (Intel Xeon)."]}}